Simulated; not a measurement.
{"formula": "Sn2P2Se6", "space_group": "P2_1/c", "property": "relaxed structure and ground state", "method": {"name": "MS2", "program": "VASP 6.6.1", "in_general": "The crystal is relaxed with density functional theory in VASP, a plane-wave PAW code, using MS2, a meta-GGA functional, with spin. DFT starts from a learned potential's guess (PET-MAD or PET-OMat) where that lies near the starting structure, and from the starting structure too where the guess goes far. A few collinear magnetic orders are tried wherever a moment survives, and the relaxation keeps the starting symmetry unless such an order lowers it. All this is at 0 K, for perfectly ordered crystals, without zero-point energy, spin–orbit coupling, a Hubbard U or long-range dispersion forces. VASP gives the energies, forces and stresses, and our own optimiser moves the atoms and the cell, with the stress corrected for the finite cutoff. In our tests, runs on one structure settled in states up to 0.17 eV per atom apart, and volumes were up to 8% too small."}, "notes": ["Its formula, as written here, counts as 2 formula units."], "values": {"volume_Å3_per_atom": 26.02, "density_g_per_cm3": 4.94, "formation_energy_eV_per_atom": -0.24, "band_gap_eV": 1.35, "least_direct_gap_eV": 1.52, "magnetic_order": "none"}, "structure": {"cell": {"a": 6.82, "b": 7.85, "c": 11.84, "beta": 124.82}, "sites": [["Sn", "4e", 0.2332, 0.1328, 0.2773], ["P", "4e", 0.1238, 0.6009, 0.0681], ["Se", "4e", 0.1012, 0.1957, 0.9386], ["Se", "4e", 0.2944, 0.6923, 0.9674], ["Se", "4e", 0.3799, 0.0152, 0.7695]], "relaxed_in": "MS2", "starting_structure": "a measured one from the Crystallography Open Database", "before_relaxation": {"space_group": "P2_1/c", "cell": {"a": 6.81, "b": 7.679, "c": 11.706, "beta": 124.47}, "sites": [["Sn", "4e", 0.2158, 0.1251, 0.254], ["P", "4e", 0.1249, 0.6062, 0.0649], ["Se", "4e", 0.1083, 0.1916, 0.944], ["Se", "4e", 0.2862, 0.6979, 0.9585], ["Se", "4e", 0.3787, 0.0075, 0.7693]]}}, "measured": ["Measured at an unlisted temperature: a = 6.810 Å, b = 7.679 Å, c = 11.706 Å and β = 124.47° (Soviet Physics, Crystallography 33, 761, 1988; COD 1540830). The relaxed volume is 3.1% larger. In the measured cell, the relaxed fractional coordinates put every atom within 0.24 Å of its measured place."], "notes_on_the_results": {"notes": ["Relaxed Sn₂P₂Se₆ (its formula unit is taken as SnPSe₃): space group P2_1/c, 20 atoms in the primitive cell, 26.02 Å³ per atom, 4.94 g/cm³", "Neighbours: Sn has 7 Se at 2.87 to 3.42 Å [1 more Se at 3.61 Å]. P has 3 Se (1 at 2.18, 1 at 2.19 and 1 at 2.21 Å) and 1 P at 2.20 Å. Se1 has 1 P at 2.18 Å and 2 Sn at 2.87 and 3.42 Å. Se2 has 1 P at 2.21 Å and 3 Sn (1 at 2.93, 1 at 3.27 and 1 at 3.36 Å). Se3 has 1 P at 2.19 Å and 2 Sn at 2.96 and 3.21 Å. The shortest Sn–P distance is 3.67 Å.", "DFT ends in this structure from the starting structure.", "Formation energy: −0.240 eV per atom, from white Sn (space group I4_1/amd; MS2 puts this form 43 meV per atom lower than grey Sn), black P (space group Cmce; measured enthalpies usually start from red P or else from white P, which lies higher) and trigonal Se (space group P3_121).", "Magnetism: no moments survive from a start with parallel spins.", "Band gap (MS2): 1.35 eV, indirect, from a point near k = (0, 0.32, 0) to a point near k = (0.4, 0, −0.72). The least direct gap is 1.52 eV, at a point near k = (0.41, 0, −0.7). Here k is in the reciprocal axes of the conventional cell."]}, "run_times": {"this_calculation": ["VASP, MS2 single point, 2 runs (20 atoms, 12 k-points, spin-polarised, light settings): 6.7 to 10 min each on 4 vCPUs.", "VASP, MS2 single point (20 atoms, 36 k-points): 3.5 min on 16 vCPUs (AMD EPYC).", "The learned potential PET-OMat, finite-difference Hessian to precondition DFT's relaxation, 4 runs (20 atoms): 11 to 15 s each on 4 vCPUs (AMD EPYC), summing to 50 s.", "VASP, MS2 relaxation, 4 runs (20 atoms): from 7.7 min (36 k-points, 3 steps) to 23 min (12 k-points, 10 steps) on 16 vCPUs (AMD EPYC), summing to 68 min.", "VASP, MS2 single point with band energies (20 atoms, 24 k-points, bands at 156 k-points): 31 min on 16 vCPUs (AMD EPYC).", "Together these used 29 vCPU-hours."]}}